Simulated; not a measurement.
{"formula": "Mo3RuB3", "space_group": "Cmcm", "property": "orbital make-up of the electronic states", "method": {"name": "r²SCAN, with Löwdin's projections of the states", "program": "our DFT code", "known_error": "In our tests on 61 crystals, our DFT code and VASP agreed within 0.05 eV on a centre and 1 point on a share nine times in ten, but another choice of orbitals often changes a share by 10 to 60% of itself, and typically moves a centre by 0.1 eV, or by 0.3 for an early metal's d and 0.7 for a metal's p."}, "notes": ["Our DFT code projects the states on free atoms' orbitals, made orthogonal by Löwdin's method, and our own script averages over energy, so counts and shares are approximate.", "A shell's centre is the mean energy of the middle 80% of its filled states, over all its element's atoms, and its marks are the means around their 10% and 90% points. Its count includes its share of the bonds, so a formally empty shell has one too.", "Energies are from the Fermi level, and states are counted down to −12 eV, or −17 for Mo 4d and B 2p. A shell may have gaps between its marks, so its centre is a mean and needn't be a level. Weight in a distant band can pull a mark far out, and the centre too.", "Densities of states are of both spins, and are converged to about 5%, except beside narrow peaks and in dips. Those at the Fermi level are averaged over about 0.1 eV, so beside a steep edge they take in its tail.", "The rest of the states lies in shells that aren't named, such as most elements' outer s, or in no orbital, as between the atoms. Most metals' empty p shells aren't projected on, so their neighbours' counts and shares take in part of that weight."], "caution": "The crystal's structure or ground state is in some doubt; see the notes after the results.", "structure": {"cell": {"a": 3.121, "b": 8.717, "c": 11.223}, "sites": [["Mo", "4c", 0, -0.0009, 0.25], ["Mo", "8f", 0, 0.2867, 0.6139], ["Ru", "4a", 0, 0, 0], ["B", "4c", 0, 0.2909, 0.25], ["B", "8f", 0, 0.4057, 0.1137]], "relaxed_in": "r²SCAN", "starting_structure": "a calculated one, made by putting other elements into a structure from the Materials Project or the Crystallography Open Database and relaxing it with the learned potential PET-OMat"}, "values": {"filled_shells": {"Mo 4d": {"electrons_per_atom": 5.1, "centre_eV": -3.46, "lower_mark_eV": -7.2, "upper_mark_eV": -0.8}, "Ru 4d": {"electrons_per_atom": 7.1, "centre_eV": -3.63, "lower_mark_eV": -6.5, "upper_mark_eV": -0.8}, "B 2p": {"electrons_per_atom": 2.4, "centre_eV": -5.04, "lower_mark_eV": -8.6, "upper_mark_eV": -2.3}}, "states_at_the_fermi_level_per_eV_per_atom": 0.54, "mean_states_per_eV_per_atom_in_ranges_from_the_fermi_level": {"−1.5 to 0 eV": 0.45, "−0.3 to 0 eV": 0.53, "0 to 0.3 eV": 0.55, "0 to 1.5 eV": 0.57}, "shares_at_the_fermi_level_percent": {"Mo 4d": 67, "Ru 4d": 24, "B 2p": 7, "the rest": 3}, "states_at_the_fermi_level_per_eV_per_atom_of_its_element": {"Mo 4d": 0.84, "Ru 4d": 0.89, "B 2p": 0.082}}, "ground_state": {"method": "r²SCAN", "program": "our DFT code", "energy_above_hull_meV_per_atom": 46, "magnetic_order": "antiferromagnetic", "kind_of_order_is_decided_in_this_method": false}, "notes_on_the_results": {"notes": ["Within 1.5 eV of the Fermi level the density of states, per eV and atom and averaged over about 0.1 eV, is highest (0.79) at +1.45 eV. Within 1.5 eV of the Fermi level it is lowest (0.27) at −0.95 eV.", "The remaining notes are on the crystal's structure and ground state.", "The magnetic order is undecided, since the lowest states are too close to rank with confidence. DFT often gives a metal weak moments that the real one lacks, so this one's may not be real."]}, "run_times": {"this_property": ["Our DFT code, r²SCAN single point with density of states (28 atoms, 176 k-points, 1,008-point k-mesh for the density of states, spin-polarised): 3.5 min on 16 vCPUs (AMD EPYC)."]}}